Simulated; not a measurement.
{"formula": "Y2ZnB2", "space_group": "Cmmm", "property": "optical response and colour of a metal", "method": {"name": "r²SCAN", "program": "dft", "known_error": "In our tests on 21 metals, its reflectance near 633 nm missed the measured one by 4 percentage points in the median, but by 19 to 28 in copper, TiN and AuAl₂, and in an earlier test by 38 in VN."}, "notes": ["The spectrum is that of independent particles, without local fields or spin–orbit coupling. The free electrons' damping isn't calculated, but taken as 0.1 eV. The transitions between bands are smeared by 0.1 eV, and their lifetimes, which would smooth peaks and dips, are left out.", "A reflectance is a flat surface's at normal incidence, and the colour is that of its mirror reflection in daylight. They and ε are means over polarisations. The film is free-standing and has that mean ε, and the sunlight is AM1.5G. The sphere is far smaller than the wavelength, and a value for a range is a mean over photon energy. The dip is the lowest clear local minimum from 390 to 750 nm, and its place is only rough.", "These are the figures of the magnetic order that is given, and can change much with that order. The plasma energy and colour can be far off if the moments are false.", "The lowest plasmon is taken as the first energy at which ε₁ rises through zero with an ε₂ under 2, or under 5 if that zero is sharp. The strongest peak of energy loss can lie far higher. Over 8 eV ε₁ often grazes zero, so the plasmon can be many eV wide, and another zero could have counted. Its energy hasn't been tested against measurement."], "caution": "The crystal's structure or ground state is in some doubt; see the notes after the results.", "values": {"unscreened_plasma_energy_of_free_electrons_eV": 4.66, "least_unscreened_plasma_energy_over_polarisations_eV": 3.52, "polarisation_of_plasmon_and_onset": "along a", "lowest_plasmon_eV": 15.34, "interband_onset_eV": null, "reflectance_percent": {"450 nm": 42, "550 nm": 44, "633 nm": 40, "650 nm": 39}, "permittivity_at_633_nm": {"ε1": 5.1, "ε2": 12}, "dip_in_reflectance": {"wavelength_nm": 670, "reflectance_percent": 39}, "interband_ε2": {"0.5 eV": 34, "0.75 eV": 19, "1 eV": 11, "1.25 eV": 9.8, "1.5 eV": 11, "2 eV": 12, "3 eV": 12, "5 eV": 6.0}, "colour_CIELAB": {"L*": 72, "a*": -3, "b*": 1, "C*": 3}, "sunlight_absorbed_by_an_opaque_piece_percent": 49, "daylight_through_a_10_nm_film_percent": 33, "width_of_hyperbolic_range_eV": 0.0, "absorption_of_a_small_sphere_in_water_um2_per_um3": {"400 to 700 nm": 16, "700 to 1350 nm": 10}, "mean_interband_ε2_from_800_to_2500_nm": 15}, "structure": {"cell": {"a": 3.227, "b": 13.883, "c": 3.702}, "sites": [["Y", "4i", 0, 0.1348, 0], ["Zn", "2c", 0.5, 0, 0.5], ["B", "4j", 0, 0.2722, 0.5]], "relaxed_in": "r²SCAN", "starting_structure": "a calculated one from the Open Quantum Materials Database"}, "ground_state": {"method": "r²SCAN", "program": "dft", "energy_above_hull_meV_per_atom": 62, "magnetic_order": "ferromagnetic"}, "notes_on_the_results": {"notes": ["The free electrons' plasma energy is 4.66 eV (5.9 along a, 4.3 along b and 3.5 along c). The plasmon is given for light polarised along a, where the crystal conducts best. That polarisation's ε₁ first rises through zero at 1.71 eV, but with an ε₂ of 11 that is too damped to count as a plasmon. The lowest zero that is sharp, or has little loss, is the plasmon at 15.34 eV.", "Up to 8 eV, the mean ε₂ of the transitions between bands has a local peak of 14 at 2.2 eV. For light polarised along a, the ε₂ of the transitions between bands is already over 1 at 0.3 eV, the lowest energy that is looked at, so no onset is given. A clear window, in which it stays under 1 just above the plasmon, is looked for only where the plasmon lies under 5 eV.", "At 633 nm, depending on the polarisation, it reflects 45% along a, 36% along b and 40% along c, a contrast of 9 points.", "The absorption of a small sphere of it in water has no strong, clear peak between 0.5 and 5 eV, but rises to 71 μm² per μm³ by 5 eV. The sphere's plasmon needs ε₁ near −3.5 and a small ε₂.", "From 4.51 eV to 7.63 eV, ε₁ is negative for one polarisation and positive for another, and that is the widest of several such stretches. But to count as hyperbolic it has to be larger in size than ε₂ in both, and no such range is 0.05 eV wide. Within that stretch it comes nearest at 7.20 eV, where ε is 1.7 + 4.4i along a, −2.1 + 3.9i along b and −1.1 + 5.1i along c.", "The remaining notes are on the crystal's structure and ground state.", "DFT often gives a metal weak moments that the real one lacks, so this one's may not be real."]}, "run_times": {"this_property": ["r²SCAN single point with independent-particle optics (5 atoms, 1,050 k-points, 525-point k-mesh for the optics, 57 bands, k·p interpolation between the k-points, spin-polarised): 86 s on 4 vCPUs (AMD EPYC)."]}}